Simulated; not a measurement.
{"formula": "Co2Al5", "space_group": "P6_3/mmc", "property": "relaxed structure and ground state", "method": {"name": "vdW-DF3-opt2", "program": "VASP 6.6.1", "in_general": "The crystal is relaxed with density functional theory in VASP, a plane-wave PAW code, using vdW-DF3-opt2, a nonlocal van der Waals functional, with spin. DFT starts from a learned potential's guess (PET-MAD or PET-OMat) where that lies near the starting structure, and from the starting structure too where the guess goes far. A few collinear magnetic orders are tried wherever a moment survives, and the relaxation keeps the starting symmetry unless such an order lowers it. All this is at 0 K, for perfectly ordered crystals, without zero-point energy, spin–orbit coupling or a Hubbard U. VASP gives the energies, forces and stresses, and our own optimiser moves the atoms and the cell, with the stress corrected for the finite cutoff."}, "values": {"volume_Å3_per_atom": 13.63, "density_g_per_cm3": 4.4, "formation_energy_eV_per_atom": -0.468, "band_gap_eV": 0.0, "magnetic_order": "none"}, "structure": {"cell": {"a": 7.642, "c": 7.547}, "sites": [["Co", "2c", "1/3", "2/3", 0.25], ["Co", "6h", 0.8723, 0.7446, 0.25], ["Al", "2a", 0, 0, 0], ["Al", "6h", 0.5322, 0.0644, 0.25], ["Al", "12k", 0.1943, 0.3886, 0.0602]], "relaxed_in": "vdW-DF3-opt2", "starting_structure": "a measured one from the Crystallography Open Database", "before_relaxation": {"space_group": "P6_3/mmc", "cell": {"a": 7.656, "c": 7.539}, "sites": [["Co", "2c", "1/3", "2/3", 0.25], ["Co", "6h", 0.872, 0.744, 0.25], ["Al", "2a", 0, 0, 0], ["Al", "6h", 0.533, 0.066, 0.25], ["Al", "12k", 0.196, 0.392, 0.061]]}}, "measured": ["Measured at an unlisted temperature: a = 7.656 Å and c = 7.539 Å (Bradley and Cheng, Zeitschrift für Kristallographie, 1938; COD 1010445). Cells that old were often given in kX units, and so may be 0.2% too short. The relaxed volume is 0.3% smaller. In the measured cell, the relaxed fractional coordinates put every atom within 0.03 Å of its measured place."], "notes_on_the_results": {"notes": ["Relaxed Co₂Al₅: space group P6_3/mmc, 28 atoms in the primitive cell, 13.63 Å³ per atom, 4.40 g/cm³", "Neighbours: Co1 has 9 Al (6 at 2.33 and 3 at 2.63 Å). Co2 has 10 Al at 2.39 to 2.68 Å and 2 Co at 2.93 Å [icosahedron]. Al1 has 6 Co at 2.53 Å and 6 Al at 2.61 Å [icosahedron]. Al2 has 3 Co (2 at 2.39 and 1 at 2.63 Å) and 10 Al (4 at 2.74, 4 at 2.96 and 2 at 3.08 Å). Al3 has 4 Co (1 at 2.33, 1 at 2.50 and 2 at 2.68 Å) and 8 Al at 2.61 to 2.96 Å.", "Formation energy: −0.468 eV per atom, from ferromagnetic hcp Co (space group P6_3/mmc) and fcc Al (space group Fm-3m).", "Magnetism: no moments. No lower state came from starting with parallel or opposed spins.", "Band gap (vdW-DF3-opt2): none, so it is a metal. The density of states at the Fermi level, averaged over about 0.1 eV, is 0.12 per eV per atom."]}, "run_times": {"this_calculation": ["The learned potential PET-OMat, first guess at the structure, which DFT may not use (28 atoms): 12 s on 4 vCPUs (AMD EPYC).", "VASP, vdW-DF3-opt2 single point, 10 runs: from 2.0 min (28 atoms, 5×5×5 k-mesh, light settings) to 10 min (56 atoms, 75 k-points, spin-polarised, light settings) on 32 vCPUs, summing to 44 min.", "The learned potential PET-OMat, finite-difference Hessian to precondition DFT's relaxation, 2 runs (28 atoms): 8 to 11 s each on 4 vCPUs (Intel Xeon).", "VASP, vdW-DF3-opt2 relaxation, 2 runs (28 atoms): 6.4 min (4×4×4 k-mesh, 3 steps) and 12 min (162 k-points, 4 steps) on 32 vCPUs (AMD EPYC).", "VASP, vdW-DF3-opt2 single point with band energies (28 atoms, 150 k-points, bands at 56 k-points): 7.2 min on 32 vCPUs (AMD EPYC).", "Together these used 37 vCPU-hours."]}}